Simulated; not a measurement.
{"formula": "GaSb", "space_group": "F-43m", "property": "the optical frequencies, with the atoms that move in each", "method": {"name": "lattice dynamics at Γ, starting from the crystal as relaxed in PBE+D3", "program": "our DFT code", "run_in": "PBE+D3", "as_run": ["Our DFT code calculated the vibrations at Γ by perturbation theory in PBE+D3, for the relaxed crystal."], "in_general": "The harmonic frequencies at the zone centre of the primitive cell are calculated in the ground state's own method and magnetic order, for a metal or an insulator. They leave out the longitudinal shift, anharmonicity and the rest of the zone, so they can't show that a crystal is stable. Against 15 or more crystals' measurements, r²SCAN's and HSE06's highest frequency was typically 2 or 3% off, more if soft. Our DFT code gives the force constants, or VASP the forces on displaced atoms, from which our own scripts take them. The scripts impose the crystal's symmetry and the acoustic sum rule, and find the modes."}, "notes": ["Our DFT code calculated the vibrations at Γ by perturbation theory in PBE+D3, for the relaxed crystal."], "values": {"lowest_optical_vibration_at_Γ_in_cm⁻¹": 221, "highest_vibration_at_Γ_without_the_longitudinal_shift_in_cm⁻¹": 221}, "structure": {"cell": {"a": 6.129}, "sites": [["Ga", "4a", 0, 0, 0], ["Sb", "4c", 0.25, 0.25, 0.25]], "relaxed_in": "PBE+D3", "starting_structure": "a calculated one from the Materials Project"}, "notes_on_the_results": {"notes": ["Optical vibrations at Γ in cm⁻¹: 221 (×3). Its kinetic energy is 64% Ga and 36% Sb.", "Each element's frequency in cm⁻¹, if one of its atoms moved in every primitive cell, all in step, with the other atoms held, as a root mean square over sites and directions: Ga 176 and Sb 133. The root mean square of all the frequencies at Γ, with the three acoustic ones as zero, is 156 cm⁻¹."]}, "run_times": {"this_calculation": ["Our DFT code, PBE+D3 DFPT Γ-point phonons with their ground state (2 atoms, 15×15×15 k-mesh): 29 s on 4 vCPUs (Intel Xeon)."]}}